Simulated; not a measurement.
{"formula": "Y2NiPt4Si3", "space_group": "P-4m2", "property": "relaxed structure and formation energy", "method": {"name": "r²SCAN", "program": "our DFT code", "known_error": "On alloys and other crystals with few anions or none in our tests, it missed measured formation enthalpies by 0.05 eV per atom and volumes by 1.5% on average. Its competing phases and elements may have used any of our builds. Put on one zero, their energies agreed within 0.13 meV per atom in nine of ten, but about one magnetic run in fifty ended in another state."}, "notes": ["A learned potential took the relaxation's first steps, and DFT finished it. No distortion of lower symmetry was looked for, except any that an order of spins or orbitals brings, so the crystal may be unstable against one.", "The values with spin–orbit coupling rest on a further run, with no atom moved. All the others leave it out. In our tests on six compounds, our DFT code and VASP differed by 0.01 eV per atom on average in the coupling's effect on the formation energy.", "The hull is built from a list of measured and predicted phases of these elements, in the same method. Most of those were relaxed by a learned potential and then loosely by DFT, which in a few left the potential's cell as it was.", "In our tests the cohesive energies of 22 transition metals missed by 0.4 eV per atom on average, and a compound carries its elements' errors in proportion.", "The states at the Fermi level are averaged over about 0.1 eV.", "A label such as Pt1 counts that element's sites, in the structure's order.", "The formation energy is relative to hcp Y (ferromagnetic in r²SCAN, unlike the real metal; the moments lower that metal by about 40 meV per Y atom), ferromagnetic fcc Ni, fcc Pt and diamond Si.", "Our list of phases has no other structure of this formula, so none was compared."], "structure": {"cell": {"a": 4.137, "c": 9.94}, "sites": [["Y", "2g", 0, 0.5, 0.2389], ["Ni", "1a", 0, 0, 0], ["Pt", "1c", 0.5, 0.5, 0.5], ["Pt", "1d", 0, 0, 0.5], ["Pt", "2g", 0, 0.5, 0.8671], ["Si", "1b", 0.5, 0.5, 0], ["Si", "2g", 0, 0.5, 0.634]], "relaxed_in": "r²SCAN", "before_relaxation": {"source": "a calculated one from the Alexandria database", "space_group": "P-4m2", "cell": {"a": 4.159, "c": 10.039}, "sites": [["Y", "2g", 0, 0.5, 0.2389], ["Ni", "1a", 0, 0, 0], ["Pt", "1c", 0.5, 0.5, 0.5], ["Pt", "1d", 0, 0, 0.5], ["Pt", "2g", 0, 0.5, 0.866], ["Si", "1b", 0.5, 0.5, 0], ["Si", "2g", 0, 0.5, 0.6338]]}}, "values": {"formation_energy_eV_per_atom": -1.059, "energy_above_hull_meV_per_atom": 59, "cohesive_energy_eV_per_atom": 6.02, "band_gap_eV": 0.0, "states_at_fermi_level_per_eV_per_atom": 0.61, "unenhanced_sommerfeld_coefficient_mJ_per_K2_per_mol_of_atoms": 1.43, "density_g_per_cm3": 10.75, "volume_Å3_per_atom": 17.02, "magnetic_order": "none", "formation_energy_with_spin_orbit_eV_per_atom": -1.047, "band_gap_with_spin_orbit_eV": 0.0, "states_at_fermi_level_with_spin_orbit_per_eV_per_atom": 0.62, "dimensions_of_bonding": 3, "is_polar": false, "nearest_neighbours_Å": {"Pt–Si": 2.32, "Ni–Pt": 2.45, "Y–Pt": 3.11}, "neighbours": {"Y": "8 Pt (4 at 3.11 and 4 at 3.32 Å), 2 Ni at 3.15 Å and 6 Si (2 at 3.15 and 4 at 3.19 Å)", "Ni": "4 Pt at 2.45 Å, 4 Si at 2.93 Å and 4 Y at 3.15 Å [distorted cuboctahedron]", "Pt1 and Pt2": "4 Si at 2.46 Å, 4 Pt at 2.93 Å and 4 Y at 3.32 Å", "Pt3": "3 Si (1 at 2.32 and 2 at 2.45 Å), 2 Ni at 2.45 Å and 4 Y at 3.11 Å", "Si1": "4 Pt at 2.45 Å, 4 Ni at 2.93 Å and 4 Y at 3.15 Å [distorted cuboctahedron]", "Si2": "5 Pt (1 at 2.32 and 4 at 2.46 Å) and 4 Y at 3.19 Å"}, "shortest_distances_of_other_pairs_Å": {"Si–Si": 3.96}, "lowest_mixture_of_other_formulas": [{"formula": "YPt2Si", "space_group": "Pnma", "share_of_atoms": 0.6, "formation_energy_eV_per_atom": -1.244, "structure_is_from": "the Materials Project"}, {"formula": "YPt2Si2", "space_group": "P4/nmm", "share_of_atoms": 0.25, "formation_energy_eV_per_atom": -1.167, "structure_is_from": "the Materials Project"}, {"formula": "Ni2Si", "space_group": "Pnma", "share_of_atoms": 0.15, "formation_energy_eV_per_atom": -0.529, "structure_is_from": "the Materials Project"}], "energy_above_that_mixture_meV_per_atom": 59}, "notes_on_the_results": {"notes": ["No lower state came from starting with parallel or opposed spins."]}, "run_times": {"relaxation_and_ground_state": ["The learned potential PET-OMat, first guess at the structure, which DFT may not use (10 atoms): 10 s on 4 vCPUs (AMD EPYC).", "Our DFT code, r²SCAN single point, 10 runs: from 11 s (10 atoms, 196 k-points, light settings) to 66 s (20 atoms, 98 k-points, spin-polarised, light settings) on 4 vCPUs (AMD EPYC), summing to 4.2 min.", "Our DFT code, r²SCAN single point (20 atoms, 128 k-points, spin-polarised, light settings): 20 s on 16 vCPUs (AMD EPYC).", "Our DFT code, r²SCAN relaxation (10 atoms, 256 k-points, 6 steps): 13 s on 16 vCPUs (AMD EPYC).", "Our DFT code, r²SCAN single point with band energies (10 atoms, 256 k-points, bands at 144 k-points): 13 s on 16 vCPUs (AMD EPYC).", "Our DFT code, r²SCAN single point with density of states (10 atoms, 147 k-points, 1,176-point k-mesh for the density of states): 18 s on 4 vCPUs (AMD EPYC).", "Our DFT code, r²SCAN+SOC single point with density of states (10 atoms, 147 k-points, 1,176-point k-mesh for the density of states): 27 s on 16 vCPUs (AMD EPYC).", "Together these used 38 vCPU-minutes."]}}